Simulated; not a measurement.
{"formula": "MoFeB", "space_group": "Pnma", "property": "plasma frequency and Fermi velocity", "method": {"name": "r²SCAN", "program": "The DFT code and BoltzTraP2 26.3.1", "known_error": "In our tests on 28 metals, its plasma frequencies missed the measured ones by 13% in the median and were mostly too high, most of all in the magnets Fe and FeSn, at 1.7 and 2.6 times the measured."}, "notes": ["BoltzTraP2 interpolated the bands from 4598 irreducible k-points. The sums over the Fermi surface are at 300 K, without spin–orbit coupling, averaged over magnetic domains. The plasma frequency is Drude's, unscreened. All electrons are taken to have one mean free path λ, which isn't calculated. Correlations that make electrons heavier are left out.", "These are the figures of the magnetic order that is given, and can change much with that order.", "The remaining notes are on the crystal's structure and ground state.", "r²SCAN puts the magnetic metals Cr, Fe and Co too low in energy beside many of their compounds, so one that has been made can seem unstable, most of all where that element is among its competing phases.", "r²SCAN can give a metal moments that are too large, or that the real one lacks, and can choose the wrong order."], "caution": "The crystal's structure or ground state is in some doubt; see the notes after the results.", "structure": {"cell": {"a": 5.832, "b": 3.123, "c": 6.916}, "sites": [["Mo", "4c", 0.0316, 0.25, 0.1676], ["Fe", "4c", 0.1401, 0.25, 0.5572], ["B", "4c", 0.264, 0.25, 0.8643]], "relaxed_in": "r²SCAN", "starting_structure": "a calculated one, made by putting other elements into a structure from the Materials Project or the Crystallography Open Database and relaxing it with the learned potential PET-OMat"}, "values": {"plasma_frequency_eV": 2.41, "rms_fermi_velocity_1e5_m_per_s": 2.16, "resistivity_times_mean_free_path_1e-16_ohm_m2": 19.7, "lowest_plasma_frequency_eV": 2.27, "highest_plasma_frequency_eV": 2.67, "resistivity_times_mean_free_path_along_best_axis_1e-16_ohm_m2": 16.2, "resistivity_times_mean_free_path_along_worst_axis_1e-16_ohm_m2": 22.6}, "ground_state": {"method": "r²SCAN", "program": "dft", "energy_above_hull_meV_per_atom": 44, "magnetic_order": "antiferromagnetic"}, "notes_on_the_results": {"notes": ["The plasma frequency is 2.67 eV along a, 2.28 along c and 2.27 along b, with a root mean square of 2.41. On their own k-mesh, these sums have 0.50 states per eV and atom at the Fermi level.", "The resistivity times λ is 16.2 × 10⁻¹⁶ Ω m² along a, 21.6 along b and 22.6 along c, with a harmonic mean of 19.7.", "The remaining notes are on the crystal's structure and ground state.", "In its magnetic order, a distortion strains the crystal by up to 0.4% and shifts atoms by up to 0.02 Å, which is averaged out in the structure that is given."]}, "run_times": {"this_property": ["r²SCAN single point with band energies, 26 runs (24 atoms, 396 k-points, spin-polarised): from 62 s (bands at 88 k-points) to 2.0 min (bands at 320 k-points) on 16 vCPUs (AMD EPYC), summing to 37 min.", "BoltzTraP2, band interpolation and Boltzmann transport, 4 runs (24 atoms): from 4 s (20 bands, 88 irreducible k-points) to 14 s (22 bands, 1,647 irreducible k-points) on 4 vCPUs (Intel Xeon), summing to 28 s.", "BoltzTraP2, band interpolation and Boltzmann transport (24 atoms, 22 bands, 4,598 irreducible k-points): 79 s on 32 vCPUs (AMD EPYC).", "Together these used 11 vCPU-hours."]}}